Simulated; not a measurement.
{"formula": "CsSrF3", "space_group": "Pm-3m", "property": "Seebeck coefficient against doping and temperature", "of": {"carriers": "holes"}, "method": {"name": "Boltzmann equation at a constant relaxation time, on HSE06's bands with spin–orbit coupling, as our own script fitted them to its levels and r²SCAN's", "program": "The DFT code and BoltzTraP2 26.3.1", "known_error": "In our only tests with gaps over 1 eV in r²SCAN, on three oxides and TiCoSb, whose gaps reach 2.2 eV, it fell short of all 14 measured coefficients, typically by a third."}, "notes": ["BoltzTraP2 interpolated the bands from 109 k-points that symmetry leaves distinct, and misses further points near the edges by about 2 meV.", "Each mass is that of one parabolic band with as many holes and the same conductivity or Seebeck coefficient.", "While one sign of carrier conducts, the coefficient depends on how the relaxation time changes with energy, and not on its length. The second set of values has scattering in proportion to the density of states, which in doped crystals missed measurements by more, nearly always falling short, and sometimes had the wrong sign.", "Doping only moves the Fermi level in the static crystal's bands, which is crude at 10²¹ per cm³. Phonon drag and polarons are left out, and whether the crystal can be so doped or so heated isn't calculated.", "The remaining notes are on the crystal's structure and ground state.", "The gap of a halide in r²SCAN is typically 25 to 35% too narrow, by our tests."], "caution": "Some of these results are doubtful; see the notes after them.", "values": {"net_doping_per_cm3": [1e+18, 1e+19, 1e+20, 1e+21], "seebeck_coefficient_microvolt_per_K": {"300 K": [837, 638, 441, 249], "600 K": [899, 701, 503, 304], "900 K": [929, 731, 532, 334]}, "seebeck_coefficient_with_scattering_by_density_of_states_microvolt_per_K": {"300 K": [753, 555, 358, 174], "600 K": [854, 656, 458, 263], "900 K": [903, 705, 507, 310]}, "conductivity_over_relaxation_time_1e18_per_ohm_m_s": {"300 K": [0.011, 0.11, 1.1, 10], "600 K": [0.0075, 0.075, 0.75, 7.3], "900 K": [0.0055, 0.055, 0.55, 5.4]}, "fermi_level_below_the_valence_band_top_eV": {"300 K": [-0.18, -0.12, -0.06, 0.0], "600 K": [-0.43, -0.32, -0.2, -0.07], "900 K": [-0.7, -0.52, -0.35, -0.16]}, "conductivity_mass_in_electron_masses": {"300 K": [2.6, 2.6, 2.6, 2.7], "600 K": [3.7, 3.8, 3.8, 3.9], "900 K": [5.1, 5.1, 5.1, 5.2]}, "seebeck_mass_in_electron_masses": {"300 K": [14, 14, 14, 15], "600 K": [12, 12, 12, 11], "900 K": [9.7, 9.7, 9.7, 9.6]}, "highest_power_factor_over_relaxation_time_1e10_W_per_m_K2_s": {"300 K": 65, "600 K": 68, "900 K": 60}, "doping_at_that_power_factor_per_cm3": {"300 K": 1e+21, "600 K": 1e+21, "900 K": 1e+21}, "seebeck_coefficient_at_that_power_factor_microvolt_per_K": {"300 K": 249, "600 K": 304, "900 K": 334}, "gap_of_these_bands_eV": 8.35}, "structure": {"cell": {"a": 4.763}, "sites": [["Cs", "1a", 0, 0, 0], ["Sr", "1b", 0.5, 0.5, 0.5], ["F", "3c", 0, 0.5, 0.5]], "relaxed_in": "r²SCAN", "starting_structure": "a calculated one from the Materials Project"}, "ground_state": {"method": "r²SCAN", "program": "dft", "energy_above_hull_meV_per_atom": 18, "magnetic_order": "none"}, "notes_on_the_results": {"notes": ["The bands are r²SCAN's, corrected by a fit to HSE06's own levels at 56 k-points. Near the edges the fit misses a point that is left out of it by about 2 meV, on average.", "The bands have a gap of 8.35 eV, against a gap of 7.14 eV in r²SCAN with spin–orbit coupling.", "Within 0.3 eV of their top, the valence bands have maxima at Γ (one valley, shared by 2 bands), at R (one valley, 0.03 eV lower), at M (3 valleys, 0.07 eV lower), at R (one valley, 0.10 eV lower) and further off at other points. Valleys with a barrier of under 15 meV between them count as one.", "The highest power factor is sought among the dopings of 10¹⁷ to 10²¹ per cm³ that give the coefficient the carriers' own sign, and leave the Fermi level within 0.5 eV of the gap. At 300, 600 and 900 K it is still rising at one of those limits."]}, "run_times": {"this_property": ["r²SCAN+SOC single point with band energies, 5 runs (5 atoms, 5×5×5 k-mesh): from 8 s (bands at 9 k-points) to 21 s (bands at 28 k-points) on 4 vCPUs (Intel Xeon), summing to 60 s.", "r²SCAN+SOC single point with band energies (5 atoms, 5×5×5 k-mesh, bands at 86 k-points): 11 s on 16 vCPUs (Intel Xeon).", "Gaussian-process model of a hybrid's correction to the bands, 3 runs: 2 s each on 4 vCPUs (AMD EPYC), summing to 6 s.", "HSE06+SOC single point with band energies, 2 runs (5 atoms, 54 k-points, light settings): 17 s (bands at 28 k-points) and 34 s (bands at 20 k-points) on 16 vCPUs.", "BoltzTraP2, band interpolation and Boltzmann transport (5 atoms, 10 bands, 109 irreducible k-points): 8 s on 4 vCPUs (AMD EPYC).", "BoltzTraP2, band interpolation and search for valleys (5 atoms, 10 bands, 109 irreducible k-points): 5 s on 4 vCPUs (AMD EPYC).", "Together these used 22 vCPU-minutes."]}}